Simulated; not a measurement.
{"reaction": "Nb(NtBu)(NEt2)3 + H2 → Nb(NtBu)H(NEt2)2 + HNEt2", "what": "Exchange of NEt2 in (tert-butylimido)tris(diethylamido)niobium (TBTDEN) with H2, in the gas", "ligands": {"NtBu": "tert-butylimido", "NEt2": "diethylamido"}, "about": "Each species is calculated as one uncharged molecule in vacuum, in its lowest form found, whatever its form in a real solid, liquid or vapour. Molecules are chosen to fill series, and some have never been made.", "series": ["Exchange of NEt2 in Nb(NtBu)(NEt2)3 with a co-reactant, in the gas"], "method": {"program": "The DFT code, in Gaussian basis sets, with all electrons and scalar relativity (X2C).", "structures": "Shapes, conformers and spins were searched with the learned potential OrbMol-v2. The lowest few of each spin were then relaxed in PBE0-D3(BJ), which also gave the harmonic vibrations. That used x2c-TZVPPall on C and H, and the energies' basis on other atoms.", "energies": "Single points on those structures, each with a search for lower electronic states, in x2c-TZVPPall (quadruple zeta from K on) with added diffuse functions, and with no counterpoise correction. Open shells are unrestricted, and so is a singlet where that lowers it. Each species has the spin that is lowest in ωB97M-V, which is the main method. ωB97M(2) is a double hybrid.", "thermal_terms": "An ideal gas at 1 bar, of rigid rotors with PBE0-D3(BJ)'s unscaled harmonic vibrations. The entropy of modes under about 100 cm⁻¹ is damped by Grimme's formula. Only one conformer counts, so entropies and free energies of floppy molecules are rough. All the methods share these terms, and the spin–orbit shift.", "charges_and_bond_orders": "Intrinsic charges and spin populations come from the DFT code's own form of intrinsic atomic orbitals, and bond orders are Wiberg–Mayer indices in similar orbitals.", "spin_orbit_coupling": "Its shift is that of self-consistent two-component PBE0, in a triple-zeta basis with spin–orbit core potentials on heavy atoms. A light degenerate radical has its first-order lowering instead, and a free F, Cl or Br atom has its hydride's shift plus that lowering (an atom's from the DFT code's built-in PBE atom)."}, "check_against_measurements": "This reaction counts as unchecked, as the check had too few cases like it. On 30 measured exchange enthalpies (nearly all the mean, per ligand, of replacing all of a centre's halides, methyls or hydrides with HF or water), ωB97M-V is off by a mean of 5 kJ/mol (11%), and passes the marks that were set beforehand.", "check_of_the_search": "Of 139 random reactions that were searched again, with 2.5 times the effort and other random starts, 0 of 263 species and 2 of 32 saddles came out over 4 kJ/mol lower. The largest fall in a barrier was 41 kJ/mol (13%). The reaction enthalpies moved by a mean of 0.1 kJ/mol (0.04%). That leaves out 1 whose repeat hadn't ended.", "products_less_reactants": {"enthalpy_at_298_K_kJ_per_mol": {"ωB97M-V": 71.8, "PBE0-D3(BJ)": 73.4, "r²SCAN-D4": 78.3, "ωB97M(2)": 76.1}, "agreement": "The 4 values agree on its sign. They span 7 kJ/mol, or 9% of ωB97M-V's.", "its_parts_kJ_per_mol": {"ωB97M-V electronic energy": 59.7, "spin–orbit shift": 0.0, "PBE0-D3(BJ) zero-point energy": 19.9, "heating to 298 K": -7.8}, "PBE0-D3(BJ)_entropy_at_298_K_J_per_mol_K": 68, "ωB97M-V_Gibbs_energy_at_1_bar_kJ_per_mol": {"298 K": 51, "500 K": 35, "700 K": 20}, "D3(BJ)_dispersion's_part_of_PBE0's_value_kJ_per_mol": 31.5}, "barrier": {"path": "One step, in the reactant's spin, in which one molecule of the co-reactant binds to the centre, and passes a hydrogen to the leaving ligand's donor atom. No other mechanism was searched, and one may be faster.", "search": "It's the lowest found in 48 tries with the learned potential OrbMol-v2, refined in PBE0-D3(BJ). Only the potential's own saddle, which lies close by, was followed downhill to both sides.", "check_against_measurements": "This kind of step is unchecked, as the check had no such case. A check on 9 measured activation energies (of β-hydride elimination from alkyls of B, Al and Ga, and of the decay of SiH4, Si2H6 and GeH4) missed its marks, as only 5 gave a saddle in PBE0. With ωB97M-V added for such saddles, 9 of the same cases give one, and ωB97M-V is off by a mean of 10 kJ/mol (6.3%), and most on Si2H6, whose saddle lies under its products. Its changes between like molecules are 83% off, and too few are clear for a verdict.", "from_the_separate_reactants_to_the_saddle_without_tunnelling": {"enthalpy_at_298_K_kJ_per_mol": {"ωB97M-V": 114.1, "PBE0-D3(BJ)": 101.4, "r²SCAN-D4": 100.8, "ωB97M(2)": 114.1}, "agreement": "The 4 values agree on its sign. They span 13 kJ/mol, or 12% of ωB97M-V's.", "its_parts_kJ_per_mol": {"ωB97M-V electronic energy": 111.2, "spin–orbit shift": 0.0, "PBE0-D3(BJ) zero-point energy": 11.2, "heating to 298 K": -8.3}, "PBE0-D3(BJ)_entropy_at_298_K_J_per_mol_K": -133, "ωB97M-V_Gibbs_energy_at_1_bar_kJ_per_mol": {"298 K": 154, "500 K": 181, "700 K": 208}, "D3(BJ)_dispersion's_part_of_PBE0's_value_kJ_per_mol": -11.9}, "saddle_in_PBE0-D3(BJ)": {"imaginary_wavenumber_cm⁻¹": 1145, "breaking": [{"bond": "H–H", "length_Å": 0.988, "order": 0.48}, {"bond": "Nb–N", "length_Å": 2.173, "order": 0.54}], "forming": [{"bond": "N–H", "length_Å": 1.38, "order": 0.34}, {"bond": "Nb–H", "length_Å": 2.077, "order": 0.23}], "moving_hydrogen's_intrinsic_charge_e": 0.15, "centre's_intrinsic_charge_e": 1.3, "atoms_Å": "Nb 0.000 0.000 0.000; C -3.259 -1.030 -2.111; C -1.762 -1.153 -2.390; C -1.405 -2.625 -2.595; C -1.406 -0.351 -3.642; N -1.009 -0.656 -1.274; H -3.532 -1.612 -1.230; H -3.536 0.011 -1.937; H -3.835 -1.401 -2.961; H -1.629 -3.196 -1.694; H -0.340 -2.735 -2.810; H -1.971 -3.046 -3.430; H -1.665 0.700 -3.510; H -1.948 -0.733 -4.510; H -0.336 -0.418 -3.847; C -3.178 0.207 1.493; C -2.126 -0.535 2.293; N -0.785 -0.261 1.828; C 0.225 -0.349 2.861; C 0.371 -1.724 3.493; H -3.125 -0.069 0.441; H -3.026 1.286 1.564; H -4.178 -0.030 1.860; H -2.342 -1.612 2.273; H -2.201 -0.230 3.347; H 0.021 0.398 3.644; H 1.198 -0.057 2.435; H 0.599 -2.468 2.728; H -0.549 -2.022 3.998; H 1.175 -1.726 4.233; C -1.803 3.006 -1.673; C -0.351 2.676 -1.362; N -0.171 2.003 -0.089; C -0.261 2.888 1.055; C 1.010 3.675 1.339; H -2.398 2.091 -1.674; H -2.231 3.683 -0.931; H -1.894 3.484 -2.651; H 0.050 2.040 -2.156; H 0.248 3.598 -1.392; H -1.093 3.593 0.919; H -0.516 2.287 1.932; H 1.309 4.282 0.483; H 1.838 3.004 1.577; H 0.864 4.348 2.187; C 3.380 1.902 -0.908; C 3.036 0.605 -0.198; N 1.993 -0.162 -0.851; C 2.282 -0.631 -2.193; C 3.594 -1.388 -2.330; H 2.488 2.515 -1.031; H 3.804 1.710 -1.895; H 4.116 2.471 -0.336; H 3.946 0.003 -0.068; H 2.697 0.839 0.820; H 1.459 -1.288 -2.480; H 2.266 0.201 -2.910; H 4.460 -0.751 -2.147; H 3.636 -2.226 -1.631; H 3.689 -1.787 -3.342; H 1.006 -1.741 0.521; H 1.618 -1.229 -0.060"}}, "rates": {"method": "Transition-state theory for this one path, with no tunnelling or recrossing, for a free precursor molecule in 100 Pa of the co-reactant. It's capped where the step or its reverse would outrun the collisions of hard spheres 5 Å across. It's the forward rate alone, in the high-pressure limit, so a small molecule at a reactor's pressure can be far slower, and a surface far faster. The rates aren't checked against measurements, and an error of 10 kJ/mol changes one 8-fold at 300 °C. The methods share their entropies, whose error can be tenfold too, and isn't in the spread.", "200 °C": {"log10_of_the_rate_per_s": {"ωB97M-V": -9.5, "PBE0-D3(BJ)": -8.1, "r²SCAN-D4": -8.1, "ωB97M(2)": -9.5}, "spread_across_methods_in_powers_of_ten": 1.5, "in_ωB97M-V": {"set_by": "the saddle", "ΔH_kJ_per_mol": 111, "log10_of_the_prefactor_of_exp(−ΔH/RT)_per_s": 2.8}}, "300 °C": {"log10_of_the_rate_per_s": {"ωB97M-V": -7.3, "PBE0-D3(BJ)": -6.1, "r²SCAN-D4": -6.1, "ωB97M(2)": -7.3}, "spread_across_methods_in_powers_of_ten": 1.2, "in_ωB97M-V": {"set_by": "the saddle", "ΔH_kJ_per_mol": 110, "log10_of_the_prefactor_of_exp(−ΔH/RT)_per_s": 2.8}}, "400 °C": {"log10_of_the_rate_per_s": {"ωB97M-V": -5.7, "PBE0-D3(BJ)": -4.7, "r²SCAN-D4": -4.7, "ωB97M(2)": -5.7}, "spread_across_methods_in_powers_of_ten": 1.0, "in_ωB97M-V": {"set_by": "the saddle", "ΔH_kJ_per_mol": 110, "log10_of_the_prefactor_of_exp(−ΔH/RT)_per_s": 2.8}}}, "species": [{"species": "Nb(NtBu)(NEt2)3", "name": "(tert-butylimido)tris(diethylamido)niobium (TBTDEN)", "formula": "C16H39N4Nb", "spin": "singlet", "starts_relaxed": {"by the learned potential": 84, "by DFT, until clearly higher": 2}, "in_PBE0-D3(BJ)": {"bonds_to_the_centre": [{"ligand": "NtBu", "count": 1, "distances_Å": {"Nb–N": 1.756}, "bond_order": 2.06, "relaxed_force_constant_N_per_m": 684, "ligand's_intrinsic_charge_e": -0.38}, {"ligand": "NEt2", "count": 2, "distances_Å": {"Nb–N": 2.01}, "bond_order": 0.89, "relaxed_force_constant_N_per_m": 281, "ligand's_intrinsic_charge_e": -0.34}, {"ligand": "NEt2", "count": 1, "distances_Å": {"Nb–N": 1.999}, "bond_order": 0.92, "relaxed_force_constant_N_per_m": 300, "ligand's_intrinsic_charge_e": -0.31}], "angles_degrees": {"N–Nb–N": [107, 109, 111, 112]}, "centre's_charge_e": {"intrinsic": 1.34, "Bader": 2.4}, "dipole_moment_D": 1.06, "highest_filled_level_eV": -5.56, "orbital_gap_eV": 5.3, "zero_point_energy_kJ_per_mol": 1424.1, "entropy_at_298_K_J_per_mol_K": 792, "strongest_harmonic_infrared_bands_[cm⁻¹,km/mol]": [[1042, 164], [1317, 358], [3047, 241], [3122, 174], [3131, 310]], "atoms_Å": "Nb 0.000 0.000 0.000; C -3.038 -0.442 -2.545; C -1.797 -1.298 -2.291; C -2.213 -2.700 -1.848; C -0.970 -1.385 -3.575; N -1.001 -0.699 -1.261; H -3.644 -0.365 -1.641; H -2.750 0.565 -2.849; H -3.653 -0.880 -3.335; H -2.800 -2.650 -0.929; H -1.331 -3.312 -1.654; H -2.815 -3.189 -2.618; H -0.642 -0.390 -3.880; H -1.559 -1.821 -4.385; H -0.085 -2.003 -3.419; C -3.060 -0.617 1.594; C -1.850 -1.315 2.183; N -0.602 -0.693 1.788; C 0.426 -0.762 2.806; C 0.957 -2.163 3.068; H -3.014 -0.627 0.505; H -3.099 0.424 1.920; H -3.983 -1.114 1.903; H -1.874 -2.378 1.906; H -1.924 -1.285 3.279; H 0.044 -0.331 3.745; H 1.271 -0.124 2.514; H 1.378 -2.579 2.151; H 0.161 -2.827 3.409; H 1.736 -2.149 3.833; C -2.407 3.020 -0.733; C -0.962 2.733 -1.111; N -0.234 1.984 -0.106; C 0.141 2.742 1.072; C 1.229 3.780 0.836; H -2.945 2.084 -0.570; H -2.478 3.615 0.179; H -2.911 3.574 -1.529; H -0.941 2.158 -2.038; H -0.447 3.678 -1.328; H -0.738 3.230 1.518; H 0.487 2.041 1.844; H 0.905 4.547 0.131; H 2.128 3.313 0.430; H 1.490 4.281 1.770; C 3.725 1.109 -0.741; C 2.913 0.281 0.243; N 1.888 -0.544 -0.366; C 2.371 -1.565 -1.273; C 3.242 -2.623 -0.612; H 3.062 1.724 -1.353; H 4.316 0.479 -1.406; H 4.417 1.766 -0.209; H 3.589 -0.327 0.861; H 2.430 0.971 0.948; H 1.499 -2.046 -1.715; H 2.927 -1.114 -2.107; H 4.164 -2.203 -0.206; H 2.704 -3.109 0.204; H 3.523 -3.387 -1.340"}}, {"species": "H2", "name": "hydrogen", "formula": "H2", "smiles": "[H][H]", "spin": "singlet"}, {"species": "Nb(NtBu)H(NEt2)2", "name": "(tert-butylimido)bis(diethylamido)hydridoniobium", "formula": "C12H30N3Nb", "spin": "singlet", "starts_relaxed": {"by the learned potential": 48, "by DFT, until clearly higher": 2}, "in_PBE0-D3(BJ)": {"bonds_to_the_centre": [{"ligand": "NtBu", "count": 1, "distances_Å": {"Nb–N": 1.752}, "bond_order": 2.08, "relaxed_force_constant_N_per_m": 691, "ligand's_intrinsic_charge_e": -0.35}, {"ligand": "H", "count": 1, "distances_Å": {"Nb–H": 1.801}, "bond_order": 0.79, "relaxed_force_constant_N_per_m": 167, "ligand's_intrinsic_charge_e": -0.33}, {"ligand": "NEt2", "count": 1, "distances_Å": {"Nb–N": 1.987}, "bond_order": 1.0, "relaxed_force_constant_N_per_m": 314, "ligand's_intrinsic_charge_e": -0.26}, {"ligand": "NEt2", "count": 1, "distances_Å": {"Nb–N": 1.976}, "bond_order": 0.98, "relaxed_force_constant_N_per_m": 313, "ligand's_intrinsic_charge_e": -0.25}], "angles_degrees": {"H–Nb–N": [102, 106, 108], "N–Nb–N": [109, 113, 118]}, "centre's_charge_e": {"intrinsic": 1.19, "Bader": 2.26}, "dipole_moment_D": 2.55, "highest_filled_level_eV": -6.25, "orbital_gap_eV": 5.73, "zero_point_energy_kJ_per_mol": 1077.9, "entropy_at_298_K_J_per_mol_K": 657, "strongest_harmonic_infrared_bands_[cm⁻¹,km/mol]": [[1315, 369], [1723, 239], [3045, 103], [3125, 158], [3132, 140]], "atoms_Å": "Nb 0.000 0.000 0.000; C -3.645 -1.069 -0.906; C -2.374 -1.918 -0.901; C -2.546 -3.098 0.055; C -2.091 -2.431 -2.313; N -1.268 -1.113 -0.472; H -3.869 -0.714 0.102; H -3.517 -0.204 -1.558; H -4.498 -1.651 -1.262; H -2.728 -2.742 1.070; H -1.650 -3.718 0.065; H -3.393 -3.716 -0.251; H -1.949 -1.592 -2.995; H -2.921 -3.043 -2.675; H -1.183 -3.036 -2.323; H 0.068 1.106 -1.420; C 0.436 3.193 2.314; C 0.255 1.694 2.500; N -0.645 1.099 1.525; C -2.051 1.253 1.870; C -2.535 0.216 2.870; H 0.871 3.405 1.336; H -0.517 3.719 2.374; H 1.094 3.602 3.084; H 1.232 1.204 2.441; H -0.110 1.489 3.515; H -2.220 2.261 2.268; H -2.647 1.184 0.959; H -1.966 0.257 3.801; H -2.422 -0.785 2.449; H -3.588 0.373 3.114; C 3.751 0.325 -0.763; C 2.717 0.204 0.345; N 1.763 -0.876 0.174; C 2.342 -2.196 0.218; C 1.304 -3.293 0.212; H 3.257 0.426 -1.730; H 4.403 -0.548 -0.796; H 4.381 1.202 -0.600; H 3.219 0.122 1.321; H 2.166 1.164 0.377; H 3.022 -2.341 -0.631; H 2.964 -2.281 1.123; H 0.632 -3.200 1.067; H 0.696 -3.242 -0.692; H 1.787 -4.270 0.252"}}, {"species": "HNEt2", "name": "diethylamine", "formula": "C4H11N", "smiles": "CCNCC", "spin": "singlet"}], "run_times": ["search over shapes, conformers and spins, with the learned potential OrbMol-v2, 4 runs (2 to 60 atoms): 10 to 2,487 s each on 4 vCPUs (AMD EPYC).", "PBE0-D3(BJ) relaxations and vibrations, in the DFT code (60 atoms): 1,360 s on 32 vCPUs (AMD EPYC).", "single points in four functionals, with PBE0's charges and bond orders, in the DFT code, 2 runs (60 to 62 atoms): 465 to 698 s each on 32 vCPUs (AMD EPYC, Intel Xeon).", "PBE0-D3(BJ) relaxations and vibrations, in the DFT code, 2 runs (2 to 16 atoms): 3 to 40 s each on 4 vCPUs (AMD EPYC).", "single points in four functionals, with PBE0's charges and bond orders, in the DFT code, 2 runs (2 to 16 atoms): 10 to 66 s each on 4 vCPUs (AMD EPYC).", "PBE0-D3(BJ) relaxations and vibrations, in the DFT code (46 atoms): 1,166 s on 16 vCPUs (AMD EPYC).", "single points in four functionals, with PBE0's charges and bond orders, in the DFT code (46 atoms): 423 s on 16 vCPUs (AMD EPYC).", "PBE0 single points without and with spin–orbit coupling, in the DFT code, 2 runs (46 to 60 atoms): 65 to 82 s each on 16 vCPUs (AMD EPYC).", "PBE0 single points without and with spin–orbit coupling, in the DFT code, 2 runs (2 to 16 atoms): 3 to 6 s each on 4 vCPUs (AMD EPYC).", "search for the saddle point, with the learned potential OrbMol-v2 (62 atoms): 4,346 s on 4 vCPUs (AMD EPYC).", "PBE0-D3(BJ) saddle search and vibrations, in the DFT code (62 atoms): 624 s on 32 vCPUs (AMD EPYC).", "PBE0 single points without and with spin–orbit coupling, in the DFT code (62 atoms): 47 s on 32 vCPUs (AMD EPYC)."]}